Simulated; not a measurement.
{"formula": "Ba8Pd2In3", "space_group": "C2/m", "property": "plasma frequency and Fermi velocity", "method": {"name": "r²SCAN", "program": "The DFT code and BoltzTraP2 26.3.1", "known_error": "In our tests on 28 metals, its plasma frequencies missed the measured ones by 13% in the median and were mostly too high, most of all in the magnets Fe and FeSn, at 1.7 and 2.6 times the measured."}, "notes": ["BoltzTraP2 interpolated the bands from 2214 irreducible k-points. The sums over the Fermi surface are at 300 K, without spin–orbit coupling. The plasma frequency is Drude's, unscreened. All electrons are taken to have one mean free path λ, which isn't calculated. Correlations that make electrons heavier are left out.", "These are the figures of the magnetic order that is given, and can change much with that order."], "caution": "The crystal's structure or ground state is in some doubt; see the notes after the results.", "values": {"plasma_frequency_eV": 1.78, "rms_fermi_velocity_1e5_m_per_s": 2.58, "resistivity_times_mean_free_path_1e-16_ohm_m2": 43.0, "lowest_plasma_frequency_eV": 1.6, "highest_plasma_frequency_eV": 1.96, "resistivity_times_mean_free_path_along_best_axis_1e-16_ohm_m2": 36.8, "resistivity_times_mean_free_path_along_worst_axis_1e-16_ohm_m2": 51.4, "spin_polarisation_of_current_percent": -13}, "structure": {"cell": {"a": 17.627, "b": 9.854, "c": 6.247, "beta": 98.2}, "sites": [["Ba", "4i", 0.1025, 0, 0.5556], ["Ba", "4i", 0.3093, 0, 0.433], ["Ba", "8j", 0.1261, 0.2722, 0.0387], ["Pd", "4i", 0.2397, 0, 0.9362], ["In", "2a", 0, 0, 0], ["In", "4h", 0, 0.3442, 0.5]], "relaxed_in": "r²SCAN", "starting_structure": "a calculated one from the Alexandria database"}, "ground_state": {"method": "r²SCAN", "program": "dft", "energy_above_hull_meV_per_atom": 97, "magnetic_order": "ferromagnetic", "kind_of_order_is_decided_in_this_method": false}, "notes_on_the_results": {"notes": ["The plasma frequency is 1.96 eV along b, 1.78 at 30° from [101] and 1.60 at 21° from [10−1], with a root mean square of 1.78.", "The resistivity times λ is 36.8 × 10⁻¹⁶ Ω m² along b, 43.3 at 28° from [101] and 51.4 at 23° from [10−1], with a harmonic mean of 43.0.", "The mean plasma frequency is 1.18 eV for the majority spin and 1.34 eV for the minority spin, which add in squares. In these sums the two spins have 0.36 and 0.40 states per eV and atom, with root-mean-square velocities of 2.49 and 2.67 × 10⁵ m/s. With one relaxation time, the current's spin polarisation is 13%, in favour of the minority spin.", "The remaining notes are on the crystal's structure and ground state.", "The magnetic order is undecided, since no order with opposed spins was tried. DFT often gives a metal weak moments that the real one lacks, so this one's may not be real."]}, "run_times": {"this_property": ["r²SCAN single point with band energies, 12 runs (13 atoms, 175 k-points, spin-polarised): from 64 s (bands at 46 k-points) to 3.1 min (bands at 738 k-points) on 16 vCPUs, summing to 24 min.", "BoltzTraP2, band interpolation and Boltzmann transport, 5 runs (13 atoms, 16 bands): from 4 s (46 irreducible k-points) to 33 s (2,214 irreducible k-points) on 4 vCPUs (AMD EPYC), summing to 55 s.", "Together these used 6.5 vCPU-hours."]}}